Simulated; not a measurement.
{"formula": "Pu2Ti2O7", "space_group": "C2/m", "property": "magnetic ordering temperature, exchange couplings and magnons", "method": {"name": "r²SCAN+U (U = 1 eV on Pu and 1.4 eV on Ti) fit to collinear orders' energies, with a classical Monte Carlo", "program": "The DFT code and UppASD 6.0.2", "known_error": "Our tests had too few crystals with such spins to give its error."}, "notes": ["These values belong to the calculated collinear order, which may well not be the real one, and another order would have others.", "The couplings are from the energies of collinear orders, with the relaxed crystal held. 19 runs were made, in cells of up to 22 atoms. The k-meshes have 30 to 60 points.", "The Curie–Weiss temperature is much rougher than an ordering temperature, and can have the wrong sign where couplings compete.", "With the same couplings, quantum spins S would have mean-field and Curie–Weiss temperatures (S + 1)/S times as large as these classical ones.", "With a U the couplings and magnons may still be too strong. Classical spins order too low, which can hide that in the temperature.", "The remaining notes are on the crystal's structure and ground state.", "With spin–orbit coupling a gap in r²SCAN+U is usually too narrow, so it needn't be nearer the real one than the gap without.", "r²SCAN+U can choose the wrong magnetic order, or give one to a crystal that really has none."], "caution": "Some of these results are doubtful; see the notes after them.", "values": {"neel_temperature_K": null}, "structure": {"cell": {"a": 7.089, "b": 9.72, "c": 5.211, "beta": 102.03}, "sites": [["Pu", "4g", 0, 0.3088, 0], ["Ti", "4i", 0.2354, 0, 0.4058], ["O", "2c", 0, 0, 0.5], ["O", "4i", 0.4116, 0, 0.7201], ["O", "8j", 0.2381, 0.1567, 0.2129]], "relaxed_in": "r²SCAN+U (U = 1 eV on Pu and 1.4 eV on Ti)", "starting_structure": "a calculated one from the Open Quantum Materials Database"}, "ground_state": {"method": "r²SCAN+U", "program": "dft", "energy_above_hull_meV_per_atom": 99, "magnetic_order": "antiferromagnetic"}, "notes_on_the_results": {"notes": ["Because of the f moments of Pu, none of the figures below is given as a value.", "They are fitted to E = −Σ J e·e over pairs of unit vectors, so a positive J favours parallel spins. There are 9 couplings, out to 7.5 Å, which take in those of longer bonds. Of the couplings, 2 are too small to tell from none, and taken as none. The fit has no separate term for one bond within that reach, at 6.98 Å, so its coupling is either missing or taken in by others. The fit misses the energies by 0.02 meV per spin, where those energies span 4.3 meV per spin. The spins are Pu 5.0 μB, by the orders' net moments. Spin–orbit coupling is left out, and the functional describes the f moments of Pu badly, so what follows may be far from the truth.", "The chief couplings in meV, each with the first atom's number of such neighbours and how their spins lie: Pu–Pu −1.41 (2 at 3.72 Å, opposed), −1.18 (1 at 3.72 Å, opposed), −0.05 (2 at 5.21 Å, parallel), +0.16 (2 at 5.77 Å, opposed), +0.02 (4 at 6.02 Å, parallel), −0.49 (2 at 7.09 Å, parallel), +0.09 (4 at 7.46 Å, parallel).", "All of one atom's couplings add up to: Pu +3.02 meV. In such a sum each counts as positive where it favours this order. In the model, parallel spins lie 3.7 meV per spin above this order, with the structure held.", "Cooled in UppASD, the model ends in a spiral or canted state, 0.15 meV per spin below this order. That gain is 9.2% of the cooled state's energy. In that state the Pu–Pu pairs at 3.72 Å that are opposed in this order have a mean cosine of −0.81, and the Pu–Pu pairs at 7.09 Å that are parallel in this order have a mean cosine of 0.00.", "In a classical Monte Carlo (UppASD) the cooled state orders at 4.0 K, against 13 K in mean field. That state isn't the collinear order that was calculated. The Curie–Weiss temperature is −17 K for these classical spins.", "The remaining notes are on the crystal's structure and ground state.", "The crystal lies 99 meV per atom above another structure of this formula, one built by analogy in space group Fd-3m.", "The ground state's moments on plutonium are the spins alone, without the orbital moments that spin–orbit coupling brings. The real moments on plutonium, and their order, may be quite different, or they may vanish."]}, "run_times": {"this_property": ["r²SCAN+U single point, 10 runs (spin-polarised): from 67 s (11 atoms, 60 k-points) to 5.3 min (22 atoms, 32 k-points) on 4 vCPUs (Intel Xeon), summing to 23 min.", "r²SCAN+U single point, 9 runs (22 atoms, spin-polarised): from 10 s (36 k-points) to 6.9 min (32 k-points) on 16 vCPUs, summing to 14 min.", "UppASD, classical Heisenberg Monte Carlo temperature scan with the model's ground state (2 spins and 17 couplings per cell, supercells of some thousands of spins): 25 s on 16 vCPUs (AMD EPYC).", "Together these used 5.4 vCPU-hours."]}}